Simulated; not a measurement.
{"formula": "Mg2In3Ga", "space_group": "Pmm2", "property": "optical response and colour of a metal", "method": {"name": "r²SCAN", "program": "dft", "known_error": "In our tests on 21 metals, its reflectance near 633 nm missed the measured one by 4 percentage points in the median, but by 19 to 28 in copper, TiN and AuAl₂, and in an earlier test by 38 in VN."}, "notes": ["The spectrum is that of independent particles, without local fields or spin–orbit coupling. The free electrons' damping isn't calculated, but taken as 0.1 eV. The transitions between bands are smeared by 0.1 eV, and their lifetimes, which would smooth peaks and dips, are left out.", "A reflectance is a flat surface's at normal incidence, and the colour is that of its mirror reflection in daylight. They and ε are means over polarisations. The film is free-standing and has that mean ε, and the sunlight is AM1.5G. The sphere is far smaller than the wavelength, and a value for a range is a mean over photon energy.", "The lowest plasmon is taken as the first energy at which ε₁ rises through zero with an ε₂ under 2, or under 5 if that zero is sharp. The strongest peak of energy loss can lie far higher. Over 8 eV ε₁ often grazes zero, so the plasmon can be many eV wide, and another zero could have counted. Its energy hasn't been tested against measurement."], "structure": {"cell": {"a": 3.108, "b": 4.304, "c": 10.314}, "sites": [["Mg", "1a", 0, 0, 0], ["Mg", "1b", 0, 0.5, 0.4607], ["In", "1c", 0.5, 0, 0.2971], ["In", "1c", 0.5, 0, 0.623], ["In", "1d", 0.5, 0.5, 0.8289], ["Ga", "1d", 0.5, 0.5, 0.1175]], "relaxed_in": "r²SCAN", "starting_structure": "a calculated one from the Alexandria database"}, "values": {"unscreened_plasma_energy_of_free_electrons_eV": 8.31, "least_unscreened_plasma_energy_over_polarisations_eV": 7.49, "polarisation_of_plasmon_and_onset": "along c", "lowest_plasmon_eV": 11.61, "interband_onset_eV": null, "reflectance_percent": {"450 nm": 81, "550 nm": 84, "633 nm": 87, "650 nm": 87}, "permittivity_at_633_nm": {"ε1": -31, "ε2": 16}, "interband_ε2": {"0.5 eV": 137, "0.75 eV": 71, "1 eV": 35, "1.25 eV": 27, "1.5 eV": 19, "2 eV": 14, "3 eV": 7.0, "5 eV": 1.7}, "plasmonic_quality_−ε1/ε2_at_633_nm": 1.9, "colour_CIELAB": {"L*": 94, "a*": 1, "b*": 2, "C*": 2}, "sunlight_absorbed_by_an_opaque_piece_percent": 13, "daylight_through_a_10_nm_film_percent": 19, "width_of_hyperbolic_range_eV": 0.0, "absorption_of_a_small_sphere_in_water_um2_per_um3": {"400 to 700 nm": 7.2, "700 to 1350 nm": 1.4}, "mean_interband_ε2_from_800_to_2500_nm": 49}, "ground_state": {"method": "r²SCAN", "program": "dft", "energy_above_hull_meV_per_atom": 73, "magnetic_order": "none"}, "notes_on_the_results": {"notes": ["The free electrons' plasma energy is 8.31 eV (8.6 along a, 7.5 along b and 8.8 along c). The plasmon is given for light polarised along c, where the crystal conducts best. With the transitions between bands, the lowest plasmon lies at 11.61 eV, where that polarisation's ε₁ rises through zero and ε₂, with the free electrons' part, is 0.11.", "For light polarised along c, the ε₂ of the transitions between bands is already over 1 at 0.3 eV, the lowest energy that is looked at, so no onset is given. A clear window, in which it stays under 1 just above the plasmon, is looked for only where the plasmon lies under 5 eV.", "At 633 nm, by axis, ε is −29 + 6.7i along a, −26 + 32i along b and −37 + 9.8i along c. Depending on the polarisation, it reflects 92% along a, 77% along b and 92% along c, a contrast of 15 points.", "The absorption of a small sphere of it in water has no strong, clear peak between 0.5 and 5 eV, but rises to 108 μm² per μm³ by 5 eV. The sphere's plasmon needs ε₁ near −3.5 and a small ε₂."]}, "run_times": {"this_property": ["r²SCAN single point with independent-particle optics (6 atoms, 420 k-points, 210-point k-mesh for the optics, 80 bands, k·p interpolation between the k-points): 78 s on 4 vCPUs (AMD EPYC)."]}}